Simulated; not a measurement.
{"formula": "Tl2(SH)Cl", "space_group": "P2_1/m", "property": "effective masses", "method": {"name": "r²SCAN+rVV10 without spin–orbit coupling or phonons, as the bare bands' conductivity masses, averaged over each edge's carriers at 300 K", "program": "The DFT code and BoltzTraP2 26.3.1", "known_error": "Without spin–orbit coupling, masses in compounds of Tl, Pb, Bi, Po or At can be far off, and in our tests on two lead chalcogenides were about four times the measured ones or more."}, "notes": ["A carrier's mass is the harmonic mean over directions.", "The distance to the next band is the least at one k-point, among the states within 0.1 eV of the edge.", "Spin–orbit coupling on its heavy atoms can change the masses markedly.", "Coordinates of k are in the reciprocal axes of the conventional cell.", "The remaining notes are on the crystal's structure and ground state.", "Without spin–orbit coupling, the gap in r²SCAN+rVV10 of a halide of Tl or Pb is typically about 10% too narrow.", "With spin–orbit coupling a gap in r²SCAN+rVV10 is usually too narrow, so it needn't be nearer the real one than the gap without."], "caution": "The crystal's structure or ground state is in some doubt; see the notes after the results.", "structure": {"cell": {"a": 6.624, "b": 4.629, "c": 8.674, "beta": 111.68}, "sites": [["Tl", "2e", 0.1593, 0.25, -0.0452], ["Tl", "2e", 0.6764, 0.25, 0.4131], ["H", "2e", 0.6556, 0.25, 0.7365], ["S", "2e", 0.5517, 0.25, 0.8441], ["Cl", "2e", 0.0603, 0.25, 0.3222]], "relaxed_in": "r²SCAN+rVV10", "starting_structure": "a calculated one from the Alexandria database"}, "values": {"electron_mass_mₑ": 0.34, "electron_masses_by_direction_mₑ": {"along b": 0.31, "at 22° from [101]": 0.32, "at 5° from [10−1]": 0.4}, "electron_density_of_states_mass_mₑ": 0.8, "effective_density_of_conduction_states_at_300_K_per_cm3": 1.8e+19, "conduction_bottom_at": "near k = (0.49, 0.41, −0.5)", "distance_to_the_next_conduction_band_eV": 0.2, "hole_mass_mₑ": 0.53, "hole_masses_by_direction_mₑ": {"along b": 0.32, "at 8° from [101]": 0.53, "at 9° from [10−1]": 1.7}, "hole_density_of_states_mass_mₑ": 1.0, "effective_density_of_valence_states_at_300_K_per_cm3": 2.7e+19, "valence_top_at": "near k = (0.49, 0.41, −0.5)", "distance_to_the_next_valence_band_eV": 0.24}, "ground_state": {"method": "r²SCAN+rVV10", "program": "dft", "energy_above_hull_meV_per_atom": 22, "magnetic_order": "none"}, "notes_on_the_results": {"notes": ["The remaining notes are on the crystal's structure and ground state.", "The crystal's relaxation moved far from the starting structure."]}, "run_times": {"this_property": ["r²SCAN+rVV10 single point with band energies, 6 runs (10 atoms, 36 k-points): from 4 s (bands at 66 k-points) to 19 s (bands at 320 k-points) on 16 vCPUs, summing to 58 s.", "r²SCAN+rVV10 single point with band energies (10 atoms, 36 k-points, bands at 2 k-points): 6 s on 4 vCPUs (Intel Xeon).", "BoltzTraP2, band interpolation and Boltzmann transport (10 atoms, 4 bands, 700 irreducible k-points): 22 s on 4 vCPUs (AMD EPYC).", "Together these used 17 vCPU-minutes."]}}